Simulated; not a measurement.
{"formula": "Cs2RbTlF4", "space_group": "P2/m", "property": "spin–orbit splittings at the band edges", "method": {"name": "r²SCAN with spin–orbit coupling", "program": "dft", "known_error": "In our tests on 11 semiconductors with no atom heavier than tellurium, r²SCAN's split-off energies were typically 5% under the measured ones (in Carrier and Wei, arXiv:cond-mat/0403409), while its gaps are usually too narrow, and its spin splittings have had only one test against measurement (Sakano et al., arXiv:1205.3005)."}, "notes": ["The bands, and so the gap, were made self-consistent with spin–orbit coupling, with no atom moved.", "The crystal has an inversion, which with time reversal keeps every level twofold, so no band's spins are split.", "Coordinates of k are in the reciprocal axes of the conventional cell.", "The remaining notes are on the crystal's structure and ground state.", "Without spin–orbit coupling, the gap in r²SCAN of a halide of Tl or Pb is typically about 10% too narrow.", "With spin–orbit coupling a gap in r²SCAN is usually too narrow, so it needn't be nearer the real one than the gap without."], "structure": {"cell": {"a": 7.099, "b": 4.103, "c": 7.11, "beta": 109.38}, "sites": [["Cs", "1a", 0, 0, 0], ["Cs", "1e", 0.5, 0.5, 0], ["Rb", "1f", 0, 0.5, 0.5], ["Tl", "1g", 0.5, 0, 0.5], ["F", "2m", 0.245, 0, 0.7313], ["F", "2n", 0.2562, 0.5, 0.268]], "relaxed_in": "r²SCAN", "starting_structure": "a calculated one from the Alexandria database"}, "values": {"r²SCAN_gap_without_the_coupling_eV": 4.49, "r²SCAN_gap_with_the_coupling_eV": 4.27, "valence_top_at": "zone-boundary point k = (0.5, 0.5, 0)", "conduction_bottom_at": "zone-boundary point k = (0, 0, 0.5)", "valence_spin_splitting_meV": 0, "valence_spin_splitting_coefficient_α_eV_Å": 0, "conduction_spin_splitting_meV": 0, "conduction_spin_splitting_coefficient_α_eV_Å": 0}, "ground_state": {"method": "r²SCAN", "program": "dft", "energy_above_hull_meV_per_atom": 26, "magnetic_order": "none"}, "notes_on_the_results": {"notes": ["Without the coupling, neither edge is a threefold level that lies clear of the other bands, so no split-off energy is given."]}, "run_times": {"this_property": ["r²SCAN+SOC single point with band energies (8 atoms, 54 k-points, with a search for the band edges over many further k-points): 15 s on 16 vCPUs (Intel Xeon)."]}}